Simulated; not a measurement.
{"formula": "TiW3N4", "space_group": "Pm-3m", "property": "electric field gradients and quadrupole couplings", "method": {"name": "r²SCAN", "program": "dft", "known_error": "In our tests on 74 crystals, 83 quadrupole couplings of various elements lay typically 10% from the measured ones, and within 25% four times in five, though small ones can be far off."}, "notes": ["The gradients are for atoms at rest. Vzz is the tensor's principal value of largest size. A coupling is the size of eQVzz/h, for the isotope's tabulated quadrupole moment Q (Stone, IAEA, INDC(NDS)-0833, 2021). A site's number counts its element's sites in the structure's order.", "Spin–orbit coupling is left out, which can move the gradients at and beside W. In our tests it moved some heavy elements' by next to nothing, and Bi's in Bi₂Se₃ by over half.", "We haven't compared a gradient at W with measurement, so the known error doesn't cover it."], "caution": "Some of these results are doubtful; see the notes after them.", "structure": {"cell": {"a": 4.305}, "sites": [["Ti", "1a", 0, 0, 0], ["W", "3c", 0, 0.5, 0.5], ["N", "1b", 0.5, 0.5, 0.5], ["N", "3d", 0.5, 0, 0]], "relaxed_in": "r²SCAN", "starting_structure": "an ordered model of a disordered alloy, made by putting other elements into a structure from the Materials Project or the Crystallography Open Database and relaxing it with the learned potential PET-OMat"}, "values": {"sites": {"Ti": {"Vzz_1e21_V_per_m2": 0.0}, "W": {"Vzz_1e21_V_per_m2": 7.33, "asymmetry": 0.0}, "N1": {"Vzz_1e21_V_per_m2": 0.0}, "N2": {"Vzz_1e21_V_per_m2": -1.68, "asymmetry": 0.0, "Vzz_axis": "along ⟨100⟩ (towards a neighbouring Ti)", "isotope": "14N", "quadrupole_coupling_size_MHz": 0.831, "highest_NQR_line_MHz": 0.623}}}, "ground_state": {"method": "r²SCAN", "program": "dft", "energy_above_hull_meV_per_atom": 534, "magnetic_order": "none"}, "notes_on_the_results": {"notes": ["By Löwdin's projections, N2's p orbital along the axis of Vzz holds 1.46 electrons, and the two across it 1.41 each on average. These counts move charge from anions to cations, so they compare only between sites with like neighbours, and to about 0.03 electron. In our tests an imbalance of under 0.2 electron followed the gradient poorly.", "At W, a coarser mesh of k-points may change the gradient by up to a quarter, or by 0.04 × 10²¹ V/m² where it is small."]}, "run_times": {"this_property": ["r²SCAN single point with electric field gradients, 2 runs (8 atoms): 9 s (2,916 k-points) and 14 s (5,324 k-points) on 4 vCPUs (AMD EPYC).", "r²SCAN single point (8 atoms, 1,024 k-points): 6 s on 4 vCPUs (AMD EPYC).", "Together these used 1.9 vCPU-minutes."]}}